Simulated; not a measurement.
{"material": "amorphous La₂Si₂O₇ on SiGe", "family": "amorphous insulators on silicon, germanium and other cubic channels", "design": {"channel": "SiGe", "host": "Si", "guest": "La", "share": 0.5, "nitrogen": 0}, "what": "one periodic stack of amorphous La₂Si₂O₇ and SiGe(001), with two interfaces", "formula": "La22Ge44O93Si66", "method": "A stack is periodic, with two abrupt interfaces on SiGe(001), and has no native oxide, interlayer, hydrogen or fixed charge. The insulator has just enough extra anions to take the electrons of the faces' cut bonds. The channel is an unstrained, ordered cell of eight atoms, and not a random alloy. The insulator was melted and quenched between the faces by the learned potential PET-MAD, with every mass set to 25 u, under restraints that keep the channel whole, its back bonds free of anions, the anions apart and the film unpolarised. Then r²SCAN relaxed it for up to about eight steps at one k-point, with the channel's inner planes held, and lined up the two sides by the potentials at their atoms. The insulator's edges are medians over 6 cells of the glass alone, which PET-MAD quenched and r²SCAN relaxed. They are from PBE0 with 1/ε∞ of exact exchange, in one snapshot of PET-MAD's zero-point and 300 K vibrations. The channel's edges are HSE06's at r²SCAN's lattice, with the valence edge raised as spin–orbit coupling raises r²SCAN's. The code is our DFT code, but for the channel's lattice and spin–orbit shift and the glass's ε∞, which are VASP's.", "check_against_measurements": {"summary": "This method failed its check, against internal photoemission from one group on 12 channels and photoemission from seven groups on silicon. Between channels, a change in the insulator's conduction edge over the channel's valence edge was 0.68 eV off (root mean square), where 0.5 was allowed and predicting no change gives 0.70. A change of insulator was 0.69 eV off for electrons, against 0.64, and 0.87 for holes, against 0.92. Without silica, both were about twice as far off as predicting no change. Against internal photoemission, the conduction edges of insulators other than silica lay 0.5 eV too low on silicon, on average, and 0.5 eV too high on germanium. Barriers for holes were 0.7 eV too high on average, and Al₂O₃'s and HfO₂'s on silicon 0.9 to 2.3 eV too high. Nine of the alloy channels weren't compared, SiGe among them. The channel's gap, which the barrier for electrons subtracts, is unchecked, as are the density, the permittivity and the bonds.", "properties": {}}, "caveats": ["The potential feels no long-range field, and it sets where the ions near the interface end up, and so the interface's dipole. Melting eight pairs again in r²SCAN moved their mean barriers by up to 0.7 eV, and the standard errors leave that out.", "A stack has a gap if r²SCAN gives it over 0.3 eV at its one k-point. The others are averaged in, and the mean is unsound if they are the majority.", "By our own rule, a cell is partly crystallised if its cations' strongest Bragg peak is over half a perfect crystal's. Glassy ones have 0.15 to 0.4 of it, and some lie between.", "The hybrid's gaps of these glasses can miss those of real films by about 2 eV either way. Silica's is 9.9 eV against a measured 8.9 (Afanas'ev and Stesmans, 2000)."], "this_stack": {"electron_barrier_ev": 2.935, "hole_barrier_ev": 2.938, "r2scan_gap_at_one_k_point_ev": 0.775}, "mean_of_all_stacks": {"electron_barrier_ev": 2.935, "hole_barrier_ev": 2.938, "percent_with_a_gap": 80.0}, "partly_crystallised": false, "strongest_bragg_peak_of_the_cations": 0.217, "mean_atom_of_the_channel_faces": {"bonds_to_insulator_anions": 2.0, "bonds_to_insulator_cations": 0.0, "bonds_along_the_face": 0.0, "share_with_under_four_bonds": 0.062}, "largest_force_left_ev_angstrom": 0.247, "quench_ps": 13.8, "structure_from_learned_potential": {"lattice_angstrom": [[11.106, 0.0, 0.0], [0.0, 11.106, 0.0], [0.0, 0.0, 33.032]], "sites_fractional": [["Si", 0.0366, 0.0677, 0.4251], ["Ge", 0.2571, 0.2562, 0.4071], ["Si", 0.0162, 0.5316, 0.4182], ["Ge", 0.2339, 0.7335, 0.4209], ["Si", 0.5493, 0.0156, 0.4165], ["Ge", 0.745, 0.2375, 0.409], ["Si", 0.4698, 0.45, 0.4245], ["Ge", 0.8064, 0.7827, 0.452], ["Si", 0.118, 0.3891, 0.3747], ["Ge", 0.3927, 0.1138, 0.3761], ["Si", 0.1158, 0.8886, 0.3855], ["Ge", 0.387, 0.6179, 0.3822], ["Si", 0.6136, 0.3774, 0.3762], ["Ge", 0.8942, 0.1251, 0.3729], ["Si", 0.6453, 0.861, 0.3787], ["Ge", 0.8619, 0.6487, 0.3825], ["Si", 0.008, 0.2571, 0.3334], ["Ge", 0.246, 0.9971, 0.3382], ["Si", 0.0009, 0.7573, 0.3393], ["Ge", 0.2529, 0.5087, 0.3359], ["Si", 0.5039, 0.2483, 0.3342], ["Ge", 0.7513, 0.9978, 0.3356], ["Si", 0.5069, 0.7499, 0.3385], ["Ge", 0.7481, 0.5073, 0.3384], ["Si", 0.1223, 0.125, 0.2942], ["Ge", 0.3778, 0.375, 0.2942], ["Si", 0.1223, 0.625, 0.2942], ["Ge", 0.3778, 0.875, 0.2942], ["Si", 0.6223, 0.125, 0.2942], ["Ge", 0.8778, 0.375, 0.2942], ["Si", 0.6223, 0.625, 0.2942], ["Ge", 0.8778, 0.875, 0.2942], ["Si", 0.0027, 0.0, 0.2522], ["Ge", 0.2472, 0.25, 0.2522], ["Si", 0.0027, 0.5, 0.2522], ["Ge", 0.2472, 0.75, 0.2522], ["Si", 0.5027, 0.0, 0.2522], ["Ge", 0.7472, 0.25, 0.2522], ["Si", 0.5027, 0.5, 0.2522], ["Ge", 0.7472, 0.75, 0.2522], ["Si", 0.1223, 0.375, 0.2101], ["Ge", 0.3778, 0.125, 0.2101], ["Si", 0.1223, 0.875, 0.2101], ["Ge", 0.3778, 0.625, 0.2101], ["Si", 0.6223, 0.375, 0.2101], ["Ge", 0.8778, 0.125, 0.2101], ["Si", 0.6223, 0.875, 0.2101], ["Ge", 0.8778, 0.625, 0.2101], ["Si", 0.0027, 0.25, 0.1681], ["Ge", 0.2472, 0.0, 0.1681], ["Si", 0.0027, 0.75, 0.1681], ["Ge", 0.2472, 0.5, 0.1681], ["Si", 0.5027, 0.25, 0.1681], ["Ge", 0.7472, 0.0, 0.1681], ["Si", 0.5027, 0.75, 0.1681], ["Ge", 0.7472, 0.5, 0.1681], ["Si", 0.1223, 0.125, 0.1261], ["Ge", 0.3778, 0.375, 0.1261], ["Si", 0.1223, 0.625, 0.1261], ["Ge", 0.3778, 0.875, 0.1261], ["Si", 0.6223, 0.125, 0.1261], ["Ge", 0.8778, 0.375, 0.1261], ["Si", 0.6223, 0.625, 0.1261], ["Ge", 0.8778, 0.875, 0.1261], ["Si", 0.0079, 0.9969, 0.0834], ["Ge", 0.2518, 0.2458, 0.0824], ["Si", 0.0057, 0.4969, 0.0859], ["Ge", 0.2553, 0.7433, 0.0855], ["Si", 0.5043, 0.0003, 0.0845], ["Ge", 0.7548, 0.2416, 0.083], ["Si", 0.5068, 0.4959, 0.0831], ["Ge", 0.7497, 0.745, 0.0837], ["Si", 0.1232, 0.3753, 0.0435], ["Ge", 0.3918, 0.1283, 0.0396], ["Si", 0.1338, 0.8688, 0.0446], ["Ge", 0.3832, 0.622, 0.0419], ["Si", 0.6274, 0.3667, 0.0419], ["Ge", 0.8909, 0.1186, 0.0385], ["Si", 0.6173, 0.8667, 0.0441], ["Ge", 0.8906, 0.6245, 0.0439], ["Si", 0.9972, 0.2718, 0.9985], ["Ge", 0.2797, 0.9744, 0.0028], ["Si", 0.0328, 0.7313, 0.0033], ["Ge", 0.2333, 0.5158, 0.0015], ["Si", 0.539, 0.2263, 0.9961], ["Ge", 0.7381, 0.993, 0.002], ["Si", 0.4843, 0.7626, 0.9999], ["Ge", 0.7791, 0.476, 0.0045], ["La", 0.2299, 0.9448, 0.8217], ["Si", 0.0272, 0.9474, 0.7353], ["O", 0.2621, 0.8905, 0.8922], ["O", 0.833, 0.4257, 0.71], ["O", 0.6109, 0.2517, 0.6528], ["O", 0.8669, 0.5414, 0.7851], ["Si", 0.6918, 0.2902, 0.8364], ["La", 0.383, 0.5131, 0.5781], ["O", 0.1896, 0.4418, 0.5704], ["La", 0.7961, 0.7157, 0.9242], ["La", 0.4657, 0.7928, 0.8891], ["O", 0.3931, 0.5905, 0.8913], ["Si", 0.0627, 0.5121, 0.5725], ["La", 0.6226, 0.5921, 0.5141], ["O", 0.2442, 0.781, 0.5491], ["O", 0.484, 0.8652, 0.7264], ["O", 0.4804, 0.5386, 0.8168], ["O", 0.9537, 0.0799, 0.4658], ["O", 0.7546, 0.4812, 0.6183], ["Si", 0.975, 0.8641, 0.8506], ["O", 0.6734, 0.0621, 0.7232], ["O", 0.3321, 0.0367, 0.7006], ["Si", 0.6484, 0.577, 0.6281], ["Si", 0.8824, 0.1932, 0.4884], ["La", 0.6672, 0.8017, 0.7185], ["O", 0.2862, 0.7797, 0.4689], ["O", 0.2972, 0.4477, 0.959], ["O", 0.7666, 0.0538, 0.5894], ["La", 0.0476, 0.5678, 0.831], ["O", 0.6433, 0.1224, 0.4254], ["Si", 0.7182, 0.8782, 0.8208], ["Si", 0.3764, 0.5117, 0.8503], ["O", 0.6023, 0.1794, 0.8475], ["Si", 0.7707, 0.0155, 0.5408], ["O", 0.818, 0.2767, 0.4544], ["O", 0.1534, 0.1534, 0.4333], ["O", 0.6431, 0.3392, 0.7928], ["O", 0.8877, 0.3642, 0.986], ["O", 0.9797, 0.4133, 0.5983], ["La", 0.5361, 0.4866, 0.9286], ["O", 0.6357, 0.6505, 0.8858], ["Si", 0.5202, 0.3258, 0.626], ["O", 0.6347, 0.1162, 0.988], ["O", 0.0113, 0.5474, 0.5286], ["O", 0.6547, 0.9054, 0.8638], ["O", 0.3585, 0.358, 0.4349], ["La", 0.3824, 0.6884, 0.7729], ["La", 0.2205, 0.3634, 0.7299], ["O", 0.8395, 0.1573, 0.9177], ["O", 0.5471, 0.7003, 0.9615], ["Si", 0.3365, 0.747, 0.5138], ["O", 0.1714, 0.2071, 0.684], ["La", 0.8791, 0.3669, 0.9053], ["O", 0.0357, 0.8039, 0.7436], ["O", 0.3757, 0.3259, 0.6275], ["O", 0.3791, 0.8566, 0.9849], ["La", 0.8049, 0.3029, 0.5747], ["O", 0.9106, 0.9707, 0.5447], ["O", 0.5099, 0.9737, 0.4621], ["Si", 0.7895, 0.0534, 0.7521], ["O", 0.3447, 0.5548, 0.6975], ["O", 0.2723, 0.8681, 0.7549], ["O", 0.8274, 0.6494, 0.4869], ["O", 0.5425, 0.4891, 0.6547], ["O", 0.8355, 0.2708, 0.8386], ["Si", 0.2067, 0.0655, 0.6772], ["O", 0.9774, 0.5945, 0.7191], ["O", 0.5632, 0.3627, 0.5813], ["O", 0.2711, 0.123, 0.8802], ["O", 0.0108, 0.0075, 0.8532], ["La", 0.0141, 0.2089, 0.8075], ["O", 0.759, 0.9388, 0.9519], ["O", 0.2347, 0.2592, 0.7869], ["O", 0.1518, 0.4686, 0.6636], ["La", 0.4316, 0.2392, 0.8066], ["O", 0.8854, 0.5679, 0.8766], ["Si", 0.8983, 0.5237, 0.4992], ["O", 0.8515, 0.8179, 0.828], ["O", 0.0703, 0.0295, 0.772], ["O", 0.4496, 0.0056, 0.9182], ["La", 0.1612, 0.8277, 0.6087], ["O", 0.5791, 0.6222, 0.5883], ["Si", 0.4853, 0.5067, 0.7021], ["Si", 0.9188, 0.4778, 0.7453], ["La", 0.1526, 0.2632, 0.6142], ["La", 0.9761, 0.0152, 0.9318], ["O", 0.2171, 0.0432, 0.6291], ["La", 0.6788, 0.2781, 0.7194], ["Si", 0.3778, 0.9595, 0.7397], ["O", 0.2504, 0.5384, 0.8293], ["O", 0.2983, 0.6441, 0.6255], ["Si", 0.237, 0.5864, 0.6643], ["O", 0.557, 0.6084, 0.7266], ["O", 0.026, 0.3895, 0.7606], ["O", 0.3878, 0.8046, 0.8264], ["O", 0.5481, 0.4869, 0.4625], ["O", 0.6372, 0.7704, 0.47], ["O", 0.9506, 0.2658, 0.5225], ["O", 0.9558, 0.8127, 0.9737], ["La", 0.643, 0.087, 0.9096], ["O", 0.6664, 0.9276, 0.526], ["O", 0.0531, 0.6335, 0.6004], ["Si", 0.5671, 0.8794, 0.4936], ["O", 0.8787, 0.9547, 0.7296], ["O", 0.5124, 0.278, 0.9517], ["O", 0.7414, 0.5163, 0.954], ["O", 0.1203, 0.6235, 0.4337], ["O", 0.3893, 0.371, 0.8657], ["O", 0.7093, 0.6747, 0.6585], ["Si", 0.3059, 0.0147, 0.9119], ["Si", 0.0942, 0.6825, 0.7283], ["O", 0.6722, 0.3934, 0.8725], ["O", 0.4063, 0.0497, 0.7773], ["O", 0.7481, 0.0009, 0.7959], ["O", 0.7895, 0.4571, 0.5232], ["O", 0.9743, 0.15, 0.6025], ["O", 0.4707, 0.3777, 0.724], ["O", 0.8515, 0.1827, 0.7565], ["O", 0.7632, 0.1361, 0.5133], ["O", 0.3906, 0.6108, 0.5177], ["O", 0.2286, 0.0361, 0.9548], ["O", 0.9495, 0.8331, 0.8975], ["O", 0.9543, 0.47, 0.4575], ["O", 0.0598, 0.2356, 0.9562], ["O", 0.9705, 0.9072, 0.6183], ["La", 0.9196, 0.5602, 0.6498], ["O", 0.1551, 0.6996, 0.6829], ["Si", 0.9182, 0.0182, 0.5937], ["O", 0.6544, 0.7778, 0.7912], ["La", 0.224, 0.3131, 0.9094], ["O", 0.1202, 0.6262, 0.9842], ["O", 0.0989, 0.9774, 0.6939], ["O", 0.0823, 0.7848, 0.8313], ["La", 0.6938, 0.5716, 0.8255], ["O", 0.1783, 0.6087, 0.7578], ["O", 0.4615, 0.8259, 0.521], ["O", 0.0639, 0.3607, 0.8685]]}, "structure_after_r2scan": {"lattice_angstrom": [[11.106, 0.0, 0.0], [0.0, 11.106, 0.0], [0.0, 0.0, 33.032]], "sites_fractional": [["Si", 0.0288, 0.0681, 0.4263], ["Ge", 0.2494, 0.2564, 0.4085], ["Si", 0.0051, 0.533, 0.4186], ["Ge", 0.221, 0.7358, 0.4208], ["Si", 0.5455, 0.0142, 0.4175], ["Ge", 0.7393, 0.2382, 0.4107], ["Si", 0.462, 0.45, 0.4234], ["Ge", 0.7763, 0.7776, 0.4601], ["Si", 0.1108, 0.3892, 0.3747], ["Ge", 0.3875, 0.1136, 0.3763], ["Si", 0.1099, 0.8899, 0.3858], ["Ge", 0.378, 0.6204, 0.3844], ["Si", 0.6089, 0.3754, 0.3772], ["Ge", 0.8889, 0.1289, 0.3743], ["Si", 0.6386, 0.8599, 0.377], ["Ge", 0.8518, 0.6506, 0.3804], ["Si", 0.0047, 0.2552, 0.3334], ["Ge", 0.2429, 0.9948, 0.3381], ["Si", 0.9982, 0.757, 0.3392], ["Ge", 0.25, 0.5071, 0.3365], ["Si", 0.5025, 0.246, 0.3345], ["Ge", 0.7511, 0.9976, 0.3361], ["Si", 0.5011, 0.7455, 0.3383], ["Ge", 0.744, 0.5029, 0.338], ["Si", 0.1223, 0.125, 0.2942], ["Ge", 0.3778, 0.375, 0.2942], ["Si", 0.1223, 0.625, 0.2942], ["Ge", 0.3778, 0.875, 0.2942], ["Si", 0.6223, 0.125, 0.2942], ["Ge", 0.8778, 0.375, 0.2942], ["Si", 0.6223, 0.625, 0.2942], ["Ge", 0.8778, 0.875, 0.2942], ["Si", 0.0027, 0.0, 0.2522], ["Ge", 0.2472, 0.25, 0.2522], ["Si", 0.0027, 0.5, 0.2522], ["Ge", 0.2472, 0.75, 0.2522], ["Si", 0.5027, 0.0, 0.2522], ["Ge", 0.7472, 0.25, 0.2522], ["Si", 0.5027, 0.5, 0.2522], ["Ge", 0.7472, 0.75, 0.2522], ["Si", 0.1223, 0.375, 0.2101], ["Ge", 0.3778, 0.125, 0.2101], ["Si", 0.1223, 0.875, 0.2101], ["Ge", 0.3778, 0.625, 0.2101], ["Si", 0.6223, 0.375, 0.2101], ["Ge", 0.8778, 0.125, 0.2101], ["Si", 0.6223, 0.875, 0.2101], ["Ge", 0.8778, 0.625, 0.2101], ["Si", 0.0027, 0.25, 0.1681], ["Ge", 0.2472, 0.0, 0.1681], ["Si", 0.0027, 0.75, 0.1681], ["Ge", 0.2472, 0.5, 0.1681], ["Si", 0.5027, 0.25, 0.1681], ["Ge", 0.7472, 0.0, 0.1681], ["Si", 0.5027, 0.75, 0.1681], ["Ge", 0.7472, 0.5, 0.1681], ["Si", 0.1223, 0.125, 0.1261], ["Ge", 0.3778, 0.375, 0.1261], ["Si", 0.1223, 0.625, 0.1261], ["Ge", 0.3778, 0.875, 0.1261], ["Si", 0.6223, 0.125, 0.1261], ["Ge", 0.8778, 0.375, 0.1261], ["Si", 0.6223, 0.625, 0.1261], ["Ge", 0.8778, 0.875, 0.1261], ["Si", 0.0052, 0.9984, 0.0835], ["Ge", 0.2483, 0.2487, 0.0832], ["Si", 0.0008, 0.5014, 0.0852], ["Ge", 0.2516, 0.7468, 0.0849], ["Si", 0.4998, 0.0035, 0.0851], ["Ge", 0.7526, 0.2434, 0.084], ["Si", 0.5038, 0.4981, 0.0838], ["Ge", 0.7477, 0.7472, 0.0839], ["Si", 0.1184, 0.3758, 0.0441], ["Ge", 0.3852, 0.1316, 0.04], ["Si", 0.1265, 0.8705, 0.043], ["Ge", 0.3806, 0.6233, 0.0418], ["Si", 0.6226, 0.3668, 0.0433], ["Ge", 0.8854, 0.1208, 0.0395], ["Si", 0.6108, 0.8681, 0.0455], ["Ge", 0.885, 0.6292, 0.0415], ["Si", 0.987, 0.2744, 0.0001], ["Ge", 0.2728, 0.9806, 0.0029], ["Si", 0.0322, 0.731, 0.9998], ["Ge", 0.2312, 0.5128, 0.0026], ["Si", 0.5327, 0.2287, 0.9973], ["Ge", 0.7286, 0.9989, 0.0059], ["Si", 0.4775, 0.7692, 0.0002], ["Ge", 0.7691, 0.4763, 0.0051], ["La", 0.2008, 0.9429, 0.8236], ["Si", 0.9902, 0.9507, 0.7367], ["O", 0.245, 0.8994, 0.8937], ["O", 0.7931, 0.4285, 0.7098], ["O", 0.5925, 0.2814, 0.6419], ["O", 0.8435, 0.5162, 0.7887], ["Si", 0.6604, 0.2864, 0.8374], ["La", 0.3368, 0.5477, 0.5773], ["O", 0.1547, 0.4501, 0.5723], ["La", 0.773, 0.7138, 0.9268], ["La", 0.4477, 0.7943, 0.8875], ["O", 0.367, 0.5986, 0.893], ["Si", 0.0254, 0.5157, 0.5745], ["La", 0.5979, 0.5675, 0.5195], ["O", 0.2241, 0.7549, 0.5509], ["O", 0.4491, 0.8688, 0.7287], ["O", 0.4526, 0.547, 0.8184], ["O", 0.9474, 0.0757, 0.4677], ["O", 0.719, 0.5069, 0.6117], ["Si", 0.9417, 0.8844, 0.8493], ["O", 0.6449, 0.0749, 0.7133], ["O", 0.2971, 0.0341, 0.7006], ["Si", 0.6133, 0.5999, 0.6252], ["Si", 0.8728, 0.1868, 0.4909], ["La", 0.6329, 0.8102, 0.7178], ["O", 0.258, 0.7895, 0.4697], ["O", 0.29, 0.4435, 0.9592], ["O", 0.7353, 0.0588, 0.5908], ["La", 0.0208, 0.5741, 0.8339], ["O", 0.6408, 0.1186, 0.4264], ["Si", 0.6892, 0.8837, 0.8157], ["Si", 0.3485, 0.5204, 0.852], ["O", 0.5757, 0.176, 0.8522], ["Si", 0.748, 0.015, 0.5429], ["O", 0.8139, 0.2723, 0.4563], ["O", 0.1457, 0.1543, 0.4348], ["O", 0.6032, 0.3309, 0.7945], ["O", 0.8817, 0.3697, 0.9863], ["O", 0.9449, 0.4162, 0.6003], ["La", 0.5138, 0.4863, 0.9284], ["O", 0.6137, 0.6496, 0.8863], ["Si", 0.4905, 0.3547, 0.6192], ["O", 0.6265, 0.1179, 0.9887], ["O", 0.9799, 0.5464, 0.5296], ["O", 0.6307, 0.9049, 0.8596], ["O", 0.3499, 0.3589, 0.4351], ["La", 0.3471, 0.6869, 0.7733], ["La", 0.1964, 0.3621, 0.73], ["O", 0.8276, 0.1565, 0.9205], ["O", 0.5402, 0.7095, 0.9613], ["Si", 0.3152, 0.7515, 0.513], ["O", 0.1451, 0.2084, 0.6825], ["La", 0.8529, 0.3653, 0.9057], ["O", 0.9969, 0.8077, 0.7461], ["O", 0.3471, 0.3424, 0.6225], ["O", 0.3697, 0.8606, 0.986], ["La", 0.7782, 0.3006, 0.5769], ["O", 0.8865, 0.9691, 0.5501], ["O", 0.4992, 0.971, 0.4618], ["Si", 0.7483, 0.0598, 0.7472], ["O", 0.3086, 0.5654, 0.6983], ["O", 0.2348, 0.8663, 0.7555], ["O", 0.7965, 0.6362, 0.4879], ["O", 0.5056, 0.5091, 0.6502], ["O", 0.8039, 0.2624, 0.8399], ["Si", 0.1722, 0.0643, 0.6772], ["O", 0.9325, 0.5984, 0.7221], ["O", 0.5236, 0.4009, 0.5741], ["O", 0.2725, 0.1297, 0.8788], ["O", 0.0013, 0.0194, 0.8555], ["La", 0.9821, 0.2147, 0.8054], ["O", 0.7553, 0.9364, 0.9576], ["O", 0.2033, 0.2666, 0.7887], ["O", 0.1189, 0.4716, 0.6643], ["La", 0.3935, 0.2251, 0.8164], ["O", 0.8614, 0.5746, 0.8787], ["Si", 0.8738, 0.5136, 0.4985], ["O", 0.8354, 0.866, 0.8163], ["O", 0.0341, 0.0326, 0.7734], ["O", 0.4419, 0.0032, 0.919], ["La", 0.1223, 0.8315, 0.6076], ["O", 0.5399, 0.6529, 0.5877], ["Si", 0.4509, 0.5191, 0.6986], ["Si", 0.8863, 0.4705, 0.7449], ["La", 0.1256, 0.2695, 0.6142], ["La", 0.9641, 0.0127, 0.9332], ["O", 0.1808, 0.0385, 0.629], ["La", 0.6365, 0.2839, 0.7162], ["Si", 0.3393, 0.9592, 0.7406], ["O", 0.2245, 0.5493, 0.83], ["O", 0.2554, 0.6612, 0.629], ["Si", 0.196, 0.5939, 0.6666], ["O", 0.5224, 0.6171, 0.7244], ["O", 0.9965, 0.3783, 0.7527], ["O", 0.3606, 0.8063, 0.826], ["O", 0.5414, 0.4824, 0.4616], ["O", 0.6089, 0.7629, 0.4762], ["O", 0.9377, 0.2557, 0.5266], ["O", 0.9662, 0.8004, 0.9642], ["La", 0.6393, 0.074, 0.9102], ["O", 0.6431, 0.9277, 0.5283], ["O", 0.0128, 0.6382, 0.6013], ["Si", 0.5418, 0.8785, 0.4969], ["O", 0.8433, 0.9601, 0.7288], ["O", 0.5038, 0.2811, 0.9533], ["O", 0.7215, 0.5104, 0.9551], ["O", 0.11, 0.6226, 0.4336], ["O", 0.3607, 0.3808, 0.8682], ["O", 0.678, 0.6872, 0.6581], ["Si", 0.2997, 0.0212, 0.9119], ["Si", 0.0512, 0.6844, 0.7307], ["O", 0.6462, 0.3936, 0.8727], ["O", 0.3646, 0.0508, 0.778], ["O", 0.6764, 0.9993, 0.7854], ["O", 0.77, 0.4371, 0.5211], ["O", 0.9399, 0.1541, 0.6075], ["O", 0.4408, 0.3862, 0.7174], ["O", 0.8103, 0.1862, 0.7567], ["O", 0.7486, 0.1306, 0.5133], ["O", 0.3798, 0.6197, 0.5131], ["O", 0.2262, 0.0499, 0.9549], ["O", 0.8797, 0.8618, 0.8925], ["O", 0.9393, 0.471, 0.4569], ["O", 0.0481, 0.2319, 0.9582], ["O", 0.9324, 0.9097, 0.624], ["La", 0.8788, 0.5676, 0.6516], ["O", 0.1068, 0.7012, 0.6847], ["Si", 0.885, 0.0218, 0.599], ["O", 0.6392, 0.7664, 0.7905], ["La", 0.1998, 0.3119, 0.9119], ["O", 0.1239, 0.6252, 0.9847], ["O", 0.0634, 0.9818, 0.6955], ["O", 0.0473, 0.7904, 0.8371], ["La", 0.6649, 0.5679, 0.8258], ["O", 0.1383, 0.6095, 0.7589], ["O", 0.4242, 0.8481, 0.5227], ["O", 0.0387, 0.3662, 0.8711]]}, "definitions": "The barrier for holes is the channel's valence edge less the insulator's, and that for electrons is the insulator's conduction edge less the channel's. By our own rule, the glass's valence edge passes over one filled level for every 20 anions, which in oxides usually puts it 0.2 to 0.7 eV under the highest, and with nitrogen can put it further. Its conduction edge passes over up to as many empty levels that are spread over fewer than ten atoms.", "run_times": ["r²SCAN and HSE06 on the channel's crystal in our DFT code (8 atoms): 40 s on 16 vCPUs (AMD EPYC).", "melt, quench and vibrations of the glass with PET-MAD, 6 runs (99 atoms): 2,179 to 2,580 s each on 4 vCPUs (AMD EPYC).", "r²SCAN relaxation of the glass in our DFT code, 6 runs (99 atoms): 121 to 336 s each on 16 vCPUs (AMD EPYC, Intel Xeon).", "levels of the glass in our DFT code, once with HSE06 and twice with dielectric-dependent PBE0, 6 runs (99 atoms): 197 to 767 s each on 16 vCPUs (AMD EPYC, Intel Xeon).", "melt and quench of the insulator on the channel with PET-MAD, 10 runs (225 atoms): 513 to 2,473 s each on 16 vCPUs (AMD EPYC, Intel Xeon).", "r²SCAN relaxation of the stack in our DFT code, 10 runs (225 atoms): 178 to 400 s each on 16 vCPUs (AMD EPYC, Intel Xeon)."]}